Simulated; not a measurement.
{"formula": "Ca2N", "space_group": "R-3m", "property": "relaxed structure and ground state", "method": {"name": "revPBE", "program": "dft", "in_general": "The crystal is relaxed with density functional theory in a plane-wave PAW code, using revPBE, a GGA functional, with spin. DFT starts from a learned potential's guess (PET-MAD or PET-OMat) where that lies near the starting structure, and from the starting structure too where the guess goes far. A few collinear magnetic orders are tried wherever a moment survives, and the relaxation keeps the starting symmetry unless such an order lowers it. All this is at 0 K, for perfectly ordered crystals, without zero-point energy, spin–orbit coupling, a Hubbard U or long-range dispersion forces."}, "values": {"volume_Å3_per_atom": 24.79, "density_g_per_cm3": 2.1, "formation_energy_eV_per_atom": -0.642, "band_gap_eV": 0.0, "magnetic_order": "none"}, "structure": {"cell": {"a": 3.638, "c": 19.47}, "sites": [["Ca", "6c", 0, 0, 0.2687], ["N", "3a", 0, 0, 0]], "relaxed_in": "revPBE", "starting_structure": "a measured one from the Crystallography Open Database", "before_relaxation": {"space_group": "R-3m", "cell": {"a": 3.627, "c": 18.972}, "sites": [["Ca", "6c", 0, 0, 0.2663], ["N", "3a", 0, 0, 0]]}}, "measured": ["Measured at 298 K: a = 3.627 Å and c = 18.972 Å (Baker et al., Acta Crystallographica E, 2001; COD 2200084). The relaxed volume is 3.2% larger. In the measured cell, the relaxed fractional coordinates put every atom within 0.05 Å of its measured place."], "notes_on_the_results": {"notes": ["Relaxed Ca₂N: space group R-3m, 3 atoms in the primitive cell, 24.79 Å³ per atom, 2.10 g/cm³", "Neighbours: Ca has 3 N at 2.45 Å [CaN₃, with angles of 96°]. N has 6 Ca at 2.45 Å [NCa₆ octahedron, angles 84 to 96°]. The shortest Ca–Ca distance is 3.28 Å.", "The strongest bonds, judged by their lengths, form layers, and the shortest contact between those is Ca–Ca at 4.49 Å.", "Formation energy: −0.642 eV per atom, from fcc Ca (space group Fm-3m) and N₂ molecules.", "Magnetism: no moments survive from a start with parallel spins. The first, coarse run had moments, which died in the relaxation.", "Band gap (revPBE): none, so it is a metal. The density of states at the Fermi level, averaged over about 0.1 eV, is 0.30 per eV per atom."]}, "run_times": {"this_calculation": ["revPBE single point, 3 runs (3 atoms): from 3 s (500 k-points, light settings) to 5 s (500 k-points, spin-polarised, light settings) on 4 vCPUs, summing to 12 s.", "revPBE relaxation, 2 runs (3 atoms): 8 s (578 k-points, spin-polarised, 7 steps) and 22 s (2,916 k-points, 5 steps) on 4 vCPUs (AMD EPYC).", "revPBE single point with band energies (3 atoms, 722 k-points, bands at 300 k-points): 11 s on 4 vCPUs (AMD EPYC).", "Together these used 3.5 vCPU-minutes."]}}